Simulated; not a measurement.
{"material": "amorphous SiO₂/largely crystalline HfO₂ with an oxide layer of 50% Dy and 50% Sm", "family": "dipole layers between amorphous silica and largely crystalline hafnia", "design": {"dopant": "Dy", "codopant": "Sm", "share": 50}, "added_cations_1e14_per_cm2": {"Dy": 3.63, "Sm": 3.63}, "method": "Learned potentials made this structure. NEP89 quenched the two films, and PET-MAD relaxed them, and then, with every mass set to 25 u, melted the middle of the stack at 5000 K, held it at 3200 K for 4.5 ps, cooled it to 1400 K in 9 ps and then to 100 K, and relaxed it. r²SCAN in our DFT code at 500 eV (PAW, Γ point, dipole correction) then relaxed it for up to 12 steps, towards 0.12 eV/Å. Atoms tagged 0 stayed where the potentials put them, and those tagged 2 moved as one body. The undoped stacks' and crystalline oxides' values were calculated beforehand in our DFT code, with the same PAW files. A threshold shift is the vacuum step of a blank, which is the same stack with a layer of HfO₂, less this stack's. The learned potential is poor for open 4f shells, so it melted Y in place of Dy, and only the DFT relaxation tells the two apart. There Dy is trivalent, with its 4f electrons held in the core, so their levels are left out of the gap. The learned potential is poor for open 4f shells, so it melted Y in place of Sm, and only the DFT relaxation tells the two apart. There Sm is trivalent, with its 4f electrons held in the core, so their levels are left out of the gap.", "check_against_measurements": "This method missed its check: for six elements, differences between mean shifts were 0.32 V off, where 0.25 was allowed and predicting no change gives 0.44. That supports a large change's direction, and not its size. The other quantities are unchecked. Measured with Dy alone, in other stacks: about −0.25 V from a 1 nm cap, of which an unknown share reached the interface (Van Elshocht et al., Journal of Vacuum Science and Technology B 27, 209, 2009). No measured shift was compared for Sm.", "limits": "There is no silicon channel, gate metal or fixed charge, and the layer was put at the interface by hand. The potentials have no explicit long-range electrostatics. PET-MAD's energies favour large dipoles more than r²SCAN's do, so it probably exaggerates differences between layers. The slab's free faces can set its gap. The melt's height is fixed by an assumed volume for each oxide, which the added thickness mostly repeats.", "note": "This is one small glass. Its step scatters from glass to glass by 0.6 to 1.2 V, depending on the layer, so only the mean of many is a prediction. A state's shares are as our DFT code divides it among the atoms, and another division would give other shares.", "caution": "Some of these results are doubtful; see the notes after them.", "zero_of_the_shifts": "The blank only adds HfO₂ to HfO₂, which should shift nothing, yet its vacuum step lies 0.26 ± 0.05 V from that of the stack with no layer, for an unknown cause. So the zero of these shifts is unsure by about that much, and those from the blank were mostly more negative than the measured ones.", "threshold_shift_of_all_cells_V": {"mean": -0.524, "standard_error": 0.077, "cells": 128, "mean_from_the_stack_with_no_layer": -0.259}, "r2SCAN": {"vacuum_step_hafnia_less_silica_eV": -1.08, "slab_gap_eV": 4.345, "highest_filled_state_shares": {"Si": 0.0, "O": 0.94, "Hf": 0.03, "Sm": 0.01, "Dy": 0.02}, "lowest_empty_state_shares": {"Si": 0.06, "O": 0.62, "Hf": 0.14, "Sm": 0.12, "Dy": 0.05}, "threshold_shift_V": -0.704, "largest_force_left_eV_per_angstrom": 0.078, "dopants": {"Dy": {"effective_coordination_number": 4.67, "oxygen_bond_angstrom": 2.212, "share_of_its_oxygens_on_Si": 0.71, "share_of_its_oxygens_on_Hf": 0.24}, "Sm": {"effective_coordination_number": 5.03, "oxygen_bond_angstrom": 2.331, "share_of_its_oxygens_on_Si": 0.58, "share_of_its_oxygens_on_Hf": 0.37}}, "Si_O_Si_bridges": 39, "oxygens_on_one_Si": 18, "O_O_bonds": 0}, "structure_from_the_learned_potentials": {"cell_angstrom": [10.5, 10.5, 29.0], "elements": "Si Si Si O O Si O Si O O O O O Si O Si O Si O O O Si O O Si O O O O O Si Si Si O Si Si O Si O O O O Si O Si O O O O O Si Si O O O Si Si O O O Si O O Si O O O O O O O O O O Hf O Hf Hf Hf O O Hf O O O O O O Hf Hf O Hf Hf O O Hf Hf O O Hf Hf Hf O O O Hf O Hf O Hf Hf O O O O O Hf O O Hf O O O O O O O O O O Hf O O O O O Hf O O Hf O O O Hf O Sm Sm O O Dy O O O O Dy O Dy Sm O Dy O Sm O O", "tags": "01111111100001010101110111110010001100111110011111000000000100001001011121112222112112211221212212122121211122121112112211112121121122212122222111111111111111111111", "positions_angstrom": [[6.223, 4.49, 6.398], [5.914, 4.338, 9.408], [8.282, 2.818, 10.501], [5.224, 1.486, 12.529], [9.678, 3.595, 14.91], [1.348, 5.474, 10.665], [1.109, 4.75, 9.231], [9.782, 4.346, 16.324], [0.5, 4.908, 11.898], [4.187, 0.811, 5.748], [7.568, 8.087, 5.85], [6.368, 3.982, 7.926], [7.666, 4.291, 5.65], [5.083, 4.668, 13.965], [9.73, 7.758, 7.331], [3.838, 1.248, 11.81], [4.166, 2.169, 7.942], [4.318, 6.785, 15.55], [9.373, 4.705, 7.585], [8.521, 2.669, 12.099], [2.836, 0.362, 12.833], [1.526, 0.543, 13.888], [4.89, 8.663, 6.203], [0.103, 0.914, 13.192], [6.359, 8.899, 11.975], [5.4, 5.835, 9.449], [5.623, 7.834, 10.95], [2.453, 8.991, 11.103], [3.679, 10.112, 8.041], [10.27, 10.38, 7.058], [7.379, 10.494, 9.336], [9.988, 9.17, 8.072], [6.169, 7.696, 6.658], [6.127, 0.39, 8.223], [5.206, 7.421, 9.423], [3.825, 3.956, 11.288], [9.416, 6.224, 5.301], [9.2, 7.764, 5.796], [9.674, 3.302, 9.883], [2.926, 5.266, 11.09], [3.599, 7.734, 9.135], [0.662, 5.27, 16.433], [2.08, 8.274, 9.722], [8.571, 9.499, 8.749], [10.389, 3.931, 8.597], [6.917, 9.945, 10.817], [7.939, 1.468, 9.705], [7.17, 3.98, 10.36], [1.174, 7.02, 10.264], [5.729, 7.63, 15.49], [9.216, 4.729, 5.955], [3.746, 9.859, 6.421], [6.428, 7.874, 8.282], [5.076, 3.48, 5.793], [2.205, 9.547, 5.881], [0.645, 10.102, 5.725], [0.906, 2.618, 6.056], [0.977, 9.071, 8.692], [0.717, 1.18, 5.253], [4.657, 3.508, 9.988], [3.995, 2.358, 6.322], [5.842, 6.102, 6.36], [2.51, 2.918, 5.93], [4.596, 0.791, 8.704], [4.174, 0.747, 10.281], [0.59, 2.769, 7.676], [10.373, 3.712, 5.379], [2.93, 2.646, 11.714], [10.183, 8.895, 5.03], [3.012, 7.731, 15.397], [1.03, 0.911, 20.323], [4.214, 6.035, 14.056], [9.786, 4.757, 22.148], [4.437, 5.575, 16.572], [7.942, 4.997, 18.598], [2.649, 6.248, 18.359], [1.037, 0.622, 22.441], [6.286, 8.53, 23.538], [2.782, 3.284, 23.54], [6.286, 10.004, 22.149], [2.879, 3.663, 18.057], [9.747, 2.144, 19.787], [6.286, 2.031, 21.955], [0.985, 3.394, 19.898], [0.003, 8.566, 17.91], [4.534, 1.987, 23.913], [1.036, 1.992, 23.913], [4.501, 0.92, 20.2], [6.308, 2.338, 19.81], [9.786, 3.286, 23.54], [2.787, 10.007, 22.154], [9.88, 7.517, 19.842], [6.283, 3.282, 23.54], [1.886, 1.747, 14.893], [1.036, 7.24, 23.914], [9.789, 8.534, 23.542], [4.513, 10.191, 18.515], [2.786, 2.034, 21.955], [4.545, 8.716, 20.075], [4.536, 0.62, 22.44], [4.534, 5.868, 22.433], [7.925, 10.161, 18.238], [6.289, 7.28, 21.951], [4.522, 6.185, 20.24], [8.032, 1.987, 23.911], [1.102, 10.102, 18.731], [7.447, 0.686, 14.261], [2.799, 2.348, 19.83], [8.037, 7.237, 23.907], [1.035, 5.873, 22.437], [6.306, 7.651, 19.809], [1.032, 4.434, 23.967], [8.188, 8.679, 19.632], [9.842, 3.539, 17.783], [4.96, 4.249, 12.396], [4.534, 4.428, 23.961], [1.1, 4.928, 18.577], [1.084, 6.141, 20.322], [9.792, 2.036, 21.957], [2.787, 8.532, 23.54], [8.009, 6.21, 20.319], [9.811, 0.687, 18.331], [1.06, 8.728, 20.222], [6.371, 0.999, 18.311], [8.034, 4.43, 23.963], [9.813, 6.009, 18.557], [9.788, 10.007, 22.153], [8.144, 3.435, 19.913], [2.656, 1.052, 18.251], [6.285, 4.754, 22.148], [2.819, 7.588, 19.869], [9.618, 7.672, 14.922], [4.537, 7.235, 23.907], [2.785, 7.284, 21.953], [9.797, 7.286, 21.954], [2.794, 9.004, 18.268], [8.035, 5.869, 22.436], [6.239, 3.764, 18.269], [2.783, 4.756, 22.152], [8.036, 0.618, 22.44], [4.538, 9.677, 23.965], [8.035, 9.679, 23.966], [1.038, 9.682, 23.97], [4.57, 5.0, 18.534], [8.038, 9.655, 16.288], [9.143, 9.761, 14.228], [3.437, 2.243, 16.286], [6.339, 6.267, 18.378], [5.14, 9.254, 13.037], [6.778, 2.5, 13.489], [8.053, 0.919, 20.277], [8.397, 5.238, 16.504], [4.754, 3.325, 14.817], [4.501, 3.451, 20.034], [7.671, 6.666, 14.953], [1.296, 9.515, 14.418], [6.005, 9.856, 15.257], [3.07, 8.552, 13.06], [6.131, 8.998, 18.164], [10.499, 3.151, 13.014], [4.511, 0.344, 16.439], [0.873, 7.547, 16.171], [7.562, 8.48, 13.034], [6.692, 4.888, 14.104]]}, "structure_after_r2SCAN": {"cell_angstrom": [10.5, 10.5, 29.0], "elements": "Si Si Si O O Si O Si O O O O O Si O Si O Si O O O Si O O Si O O O O O Si Si Si O Si Si O Si O O O O Si O Si O O O O O Si Si O O O Si Si O O O Si O O Si O O O O O O O O O O Hf O Hf Hf Hf O O Hf O O O O O O Hf Hf O Hf Hf O O Hf Hf O O Hf Hf Hf O O O Hf O Hf O Hf Hf O O O O O Hf O O Hf O O O O O O O O O O Hf O O O O O Hf O O Hf O O O Hf O Sm Sm O O Dy O O O O Dy O Dy Sm O Dy O Sm O O", "tags": "01111111100001010101110111110010001100111110011111000000000100001001011121112222112112211221212212122121211122121112112211112121121122212122222111111111111111111111", "positions_angstrom": [[6.223, 4.49, 6.398], [5.955, 4.368, 9.412], [8.342, 2.792, 10.481], [5.383, 1.83, 12.315], [9.849, 3.803, 14.766], [1.296, 5.595, 10.598], [1.06, 4.87, 9.164], [10.004, 4.74, 16.054], [0.456, 5.051, 11.835], [4.187, 0.811, 5.748], [7.568, 8.087, 5.85], [6.368, 3.982, 7.926], [7.666, 4.291, 5.65], [5.361, 5.047, 13.571], [9.73, 7.758, 7.331], [3.977, 1.463, 11.728], [4.166, 2.169, 7.942], [4.689, 7.115, 15.283], [9.373, 4.705, 7.585], [8.643, 2.625, 12.058], [3.096, 0.516, 12.764], [1.741, 0.776, 13.696], [4.89, 8.663, 6.203], [0.37, 1.002, 12.849], [6.487, 9.046, 11.886], [5.582, 5.906, 9.57], [5.539, 8.032, 10.948], [2.49, 9.206, 10.959], [3.679, 10.112, 8.041], [10.27, 10.38, 7.058], [7.42, 10.561, 9.259], [9.988, 9.17, 8.072], [6.169, 7.696, 6.658], [6.127, 0.39, 8.223], [5.222, 7.456, 9.432], [3.811, 4.125, 11.132], [9.416, 6.224, 5.301], [9.2, 7.764, 5.796], [9.733, 3.346, 9.917], [2.874, 5.4, 10.976], [3.608, 7.701, 9.126], [0.891, 5.637, 16.09], [2.104, 8.345, 9.688], [8.571, 9.499, 8.749], [10.389, 3.931, 8.597], [6.967, 10.087, 10.74], [8.064, 1.511, 9.555], [7.164, 3.891, 10.373], [1.161, 7.157, 10.299], [6.163, 7.822, 15.274], [9.216, 4.729, 5.955], [3.746, 9.859, 6.421], [6.428, 7.874, 8.282], [5.076, 3.48, 5.793], [2.205, 9.547, 5.881], [0.645, 10.102, 5.725], [0.906, 2.618, 6.056], [0.977, 9.071, 8.692], [0.717, 1.18, 5.253], [4.588, 3.623, 9.828], [3.995, 2.358, 6.322], [5.842, 6.102, 6.36], [2.51, 2.918, 5.93], [4.596, 0.791, 8.704], [4.225, 0.811, 10.263], [0.59, 2.769, 7.676], [10.373, 3.712, 5.379], [2.983, 2.809, 11.65], [10.183, 8.895, 5.03], [3.468, 8.162, 15.205], [1.233, 1.618, 19.958], [4.551, 6.456, 13.739], [9.984, 5.497, 21.776], [4.603, 5.851, 16.234], [8.125, 5.655, 18.24], [2.782, 6.936, 17.932], [1.235, 1.362, 22.069], [6.484, 9.271, 23.166], [2.98, 4.024, 23.168], [6.484, 10.744, 21.777], [3.031, 4.314, 17.807], [9.953, 2.856, 19.43], [6.483, 2.772, 21.583], [1.185, 4.098, 19.648], [0.148, 9.233, 17.649], [4.732, 2.728, 23.541], [1.234, 2.732, 23.541], [4.702, 1.616, 19.841], [6.524, 2.992, 19.45], [9.984, 4.026, 23.168], [2.985, 10.747, 21.782], [10.062, 8.189, 19.451], [6.481, 4.023, 23.168], [1.942, 2.187, 14.479], [1.234, 7.98, 23.542], [9.987, 9.275, 23.17], [4.68, 10.868, 18.168], [2.984, 2.775, 21.583], [4.733, 9.403, 19.685], [4.733, 1.361, 22.068], [4.731, 6.609, 22.061], [8.165, 10.833, 17.931], [6.487, 8.021, 21.579], [4.679, 6.886, 19.869], [8.23, 2.728, 23.539], [1.28, 10.77, 18.405], [7.473, 0.815, 14.034], [2.986, 3.02, 19.496], [8.235, 7.978, 23.535], [1.233, 6.614, 22.065], [6.481, 8.327, 19.416], [1.23, 5.175, 23.595], [8.33, 9.362, 19.302], [10.087, 4.082, 17.578], [5.008, 4.591, 12.08], [4.732, 5.169, 23.589], [1.289, 5.547, 18.26], [1.268, 6.85, 19.939], [9.99, 2.777, 21.584], [2.984, 9.273, 23.168], [8.223, 6.915, 19.925], [10.008, 1.354, 18.001], [1.254, 9.426, 19.899], [6.572, 1.637, 17.958], [8.232, 5.17, 23.59], [10.021, 6.679, 18.123], [9.986, 10.747, 21.781], [8.337, 4.142, 19.579], [2.852, 1.7, 17.923], [6.483, 5.494, 21.776], [2.992, 8.263, 19.483], [9.889, 7.988, 14.659], [4.735, 7.976, 23.535], [2.982, 8.024, 21.581], [9.994, 8.026, 21.582], [2.947, 9.657, 17.894], [8.232, 6.609, 22.064], [6.444, 4.402, 17.935], [2.98, 5.497, 21.78], [8.233, 1.359, 22.068], [4.736, 10.418, 23.593], [8.232, 10.419, 23.594], [1.236, 10.423, 23.598], [4.772, 5.598, 18.245], [8.34, 10.168, 16.088], [9.333, 10.05, 13.936], [3.541, 2.851, 15.923], [6.498, 6.9, 18.027], [5.41, 9.52, 13.01], [6.902, 2.699, 13.429], [8.252, 1.634, 19.916], [8.614, 5.625, 16.167], [5.027, 3.754, 14.49], [4.71, 4.126, 19.712], [8.008, 6.921, 14.436], [1.517, 9.869, 14.453], [6.192, 10.087, 15.28], [3.406, 8.635, 12.833], [6.271, 9.637, 17.704], [10.67, 3.232, 12.898], [4.681, 0.926, 16.112], [1.197, 8.061, 15.995], [7.77, 8.532, 12.755], [6.97, 5.175, 13.618]]}, "notes_on_the_results": {"known_limit": "Where our DFT code holds a lanthanide's 4f shell in the core, it uses pslibrary's PAW files with an added f projector. That projector was set by agreement with VASP, so a repeat in VASP isn't wholly independent. "}, "run_times": ["melt and quench of 2 cells with the learned potential PET-MAD, 64 runs (164 atoms): 3,714 to 6,602 s each on 4 vCPUs (AMD EPYC).", "r²SCAN relaxation in our DFT code, 128 runs (164 atoms): 125 to 1,239 s each on 16 vCPUs (AMD EPYC, Intel Xeon).", "HSE06 single point in our DFT code, 4 runs (164 atoms): 522 to 854 s each on 16 vCPUs (AMD EPYC, Intel Xeon)."]}